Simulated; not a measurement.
{"fragment": "SiH3SiH2", "formula": "Si2H5", "covered_by": "Cl*, 10 in the cell, or 8.1 a nm²", "face": "tetragonal MoSi₂(112)", "about": "Part of a network of reactions for the thermal atomic layer deposition of MoSi2 on itself. The slab was cut from the crystal at rev-vdW-DF2's lattice (a = 3.215, c = 7.867 Å), and is 8.3 Å thick, with its lowest 57% of atoms held and Si outermost. In rev-vdW-DF2 it had the lowest surface energy of 19 endings of 9 low-index faces that aren't polar, each in its smallest cell, at chemical potentials midway between those of the film's equilibria with its two neighbouring solids. In rev-vdW-DF2's tests of this slab with Cl, CO and an adatom, a finer k-mesh than the energies' moved an energy of adsorption by up to 0.02 eV (1.8%), a wider cell (where the site was the same) by 0.03 eV (2.3%), and more held layers by 0.09 eV (7.4%), where the percentages are of those energies' mean size. Its outer atoms shift off their symmetric places, in patterns that lie within 0.02 eV a cell of one another. The film is taken to be this form of the crystal, though it may grow in another, or be amorphous.", "method": "Plane-wave PAW DFT in our DFT code. rev-vdW-DF2 made the structures and vibrations, from starts that learned potentials proposed, and r²SCAN+rVV10, optB88-vdW and RPBE are single points on those structures. optB88-vdW is close kin to rev-vdW-DF2, so their agreement shows little. RPBE has no dispersion, so it binds large fragments too weakly, to the slab and to each other. A star marks what is adsorbed. Energies are electronic, with no zero-point energy unless they say so. PET-MAD ran with D3 dispersion. The slab is Mo24Si60, with its lowest 48 atoms held, in a cell of 1.24 nm² by 27.5 Å, with a dipole correction. Its k-mesh is 2×2 shifted for structures and 3×3 for energies, which are extrapolated from a Gaussian smearing of 0.2 eV. Each energy had a search for lower electronic states. rev-vdW-DF2's also tested for a magnet, and the other methods have spin only where it found one. In a bond or a structure the slab's atoms are marked (s) and the layer's (l), and z is from the slab's highest atom under the layer alone. Atoms count as bonded within 1.22 times the sum of their covalent radii plus 0.1 Å, and hollows of different stacking aren't told apart. Wavenumbers are with the slab held still, so by the reduced mass the stretch of a bond to one of its atoms is too low, by up to about half where that atom is much the lighter. The layer is held still too, so the stretch of a heavy atom's bond to one of its light atoms can be several times too low. The layer's copies are spectators, and whatever the equation names is added to them. Every structure has that same count, which stay whole on the slab but are arranged anew, and its energy is taken against the layer alone, as its own search arranged it, which needn't be the lowest way. What is added can squeeze the spectators into the rest of a small cell, which can cost more than on a wide face at this coverage. Only a metal atom that is added, bare or in a complex, may bond to spectators, and not if one of its ligands is their like. Any other bond to one counts as another species, and so as another step. Whether such a layer would form, or last at a process's temperature, isn't tested here.", "the_layer_alone_in_rev-vdW-DF2": {"copies_by_their_bonds": {"Cl to 1 Si": 7, "Cl to 1 Mo and 1 Si": 3}, "it_rebuilds_the_face": "It moves atoms of the slab by up to about 1.3 Å."}, "known_errors": ["Against 9 binding energies of H, O and small molecules on Ru, Rh and Ir, derived from measurements, the mean absolute error was 0.33 eV (29% of the mean size) in rev-vdW-DF2, 0.49 (43%) in r²SCAN+rVV10, 0.33 (29%) in optB88-vdW and 0.29 (25%) in RPBE. In rev-vdW-DF2, all of them were too strong. RPBE's error is mostly that of NH₃ and two alkanes, which it binds too weakly or not at all. In rev-vdW-DF2, 7 differences between them of over 0.2 eV (0.61 on average) were 25% off, and 100% had the right sign. So rev-vdW-DF2 missed our pass mark (0.2 eV and 25%, with differences under 50% off and 85% right in sign). Trends between faces are barely tested. No measured case had a halogen, a precursor or a large ligand, or was on Mo or a compound.", "That check is of clean faces. Among spectators only two values were checked, water's binding among O on Ru and CO's barrier to burning among O on Rh (with 0.44 of a layer, against the measured 0.5), and the mean absolute error was 0.18 eV (20% of the mean size) in rev-vdW-DF2, 0.33 (37%) in r²SCAN+rVV10, 0.18 (21%) in optB88-vdW and 0.27 (30%) in RPBE. These are too few for a pass.", "A lower arrangement may exist. A fragment that is no step's reactant has seldom had such a start.", "Of 161 random states and tops on covered faces, a search twice as long from another seed found one lower by over 0.1 eV for 29 (18%), by 1.12 eV at most, and only a higher one for 25. It found one for 1 of the 2 that had none.", "In 14 random cases with no spin in the narrower cells, VASP's r²SCAN+rVV10 gave the saddles' heights over their two ends within 0.008 eV of this program's on average (1.0% of their mean size), and 0.04 eV at worst."], "search": "The learned potential PET-MAD relaxed 124 starts, and then 64 changes to the lowest. Some were set aside, as it bonded to a spectator (20 starts); a spectator rose out of contact with the slab (11 starts); one of the slab's atoms left its site (4 starts). Another learned potential relaxed the lowest again. DFT relaxed 5 of the proposed structures.", "reaction": "2 SiH4(g) → SiH3SiH2* + 1.5 H2(g)", "its_energy_eV": {"covered": {"r²SCAN+rVV10": 0.3, "optB88-vdW": 0.27, "RPBE": 1.29, "signs": "agree"}, "clean": {"rev-vdW-DF2": -0.91, "r²SCAN+rVV10": -0.96, "optB88-vdW": -0.94, "RPBE": -0.37}}, "rise_from_the_clean_face_eV": {"r²SCAN+rVV10": 1.26, "optB88-vdW": 1.2, "RPBE": 1.66, "signs": "agree"}, "in_rev-vdW-DF2": {"bonded": "Si to 1 Si", "bonded_on_the_clean_face": "Si to 1 Si", "bonds_to_the_slab_Å": {"Si1–Si(s)": [2.37]}, "own_bonds_Å": {"Si1–H2": 1.5, "Si1–H3": 1.49, "Si1–Si4": 2.35, "Si4–H5": 1.5, "Si4–H6": 1.49, "Si4–H7": 1.49}, "bader_charge_e": 0.3, "bader_charges_e": {"Si1": 1.41, "H2": -0.62, "H3": -0.62, "Si4": 2.05, "H5": -0.64, "H6": -0.64, "H7": -0.63}, "work_function_eV": {"the_layer_alone": 5.7, "with_it": 5.4}, "wavenumbers_cm-1": "50 71 117 128 184 258 382 426 491 503 665 687 842 883 915 920 2126 2144 2151 2164 2185", "to_the_nearest_spectators_Å": ["H3–Cl(l) 3.12", "H2–Cl(l) 3.39", "Si4–Cl(l) 3.39"], "structure_Å": "Si1 0.00 0.00 2.31; H2 1.40 0.46 2.56; H3 -0.01 -1.49 2.26; Si4 -1.31 0.83 4.08; H5 -0.69 0.29 5.32; H6 -1.23 2.31 4.11; H7 -2.73 0.39 4.00; Si(s) -0.39 0.73 0.10; Cl(l) 0.93 -3.84 0.44; Cl(l) 3.82 1.30 0.34; Cl(l) -2.91 2.21 1.43"}, "notes_on_the_results": {"doubts": ["SiH3SiH2*, with the layer, moves an atom of the slab by about 1.47 Å, so it doesn't simply lie on the face as that was cut."]}, "run_times": ["a search for a fragment's layers with the learned potential PET-MAD (102 atoms): 1,778 s on 16 vCPUs (AMD EPYC).", "anneals by molecular dynamics, and relaxations with a learned potential, and not DFT (94 atoms): 93 s on one shared H100.", "relaxations with a learned potential, and not DFT, 2 runs (94 to 101 atoms): 1 s each on one shared H100.", "rev-vdW-DF2 relaxation of a slab in our DFT code, 10 runs (94 to 101 atoms): 45 to 262 s each on 16 vCPUs (AMD EPYC, Intel Xeon).", "rev-vdW-DF2 single point on a slab in our DFT code, with a search for lower electronic states, 5 runs (94 to 101 atoms): 84 to 444 s each on 16 vCPUs (AMD EPYC, Intel Xeon).", "a search for a fragment's poses with the learned potential PET-MAD (91 atoms): 142 s on 16 vCPUs (AMD EPYC).", "a search for a fragment's poses among spectators with the learned potential PET-MAD (101 atoms): 1,014 s on 16 vCPUs (Intel Xeon).", "r²SCAN+rVV10 single point on a slab in our DFT code, with a search for lower electronic states, 2 runs (94 to 101 atoms): 131 to 399 s each on 16 vCPUs (AMD EPYC, Intel Xeon).", "optB88-vdW single point on a slab in our DFT code, with a search for lower electronic states, 2 runs (94 to 101 atoms): 60 to 66 s each on 16 vCPUs (Intel Xeon).", "RPBE single point on a slab in our DFT code, with a search for lower electronic states, 2 runs (94 to 101 atoms): 35 to 41 s each on 16 vCPUs (AMD EPYC).", "rev-vdW-DF2 force constants of an adsorbate by finite differences in our DFT code, 2 runs (101 atoms): 406 to 432 s each on 16 vCPUs (AMD EPYC, Intel Xeon)."]}